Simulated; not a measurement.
{"formula": "CoInGa2O6", "space_group": "C2/c", "property": "magnetic ground state among collinear orders", "method": {"name": "r²SCAN+U (U = 2.3 eV on Co)", "program": "dft", "known_error": "On oxides and halides with a U in our tests, it told rightly whether a magnet has a net moment or is an antiferromagnet in 158 of 184, missed measured ordered moments by 0.3 μB on average, and gave an order to 10 of 11 that really have none. Its competing phases and elements may have used any of our builds. Put on one zero, their energies agreed within 0.13 meV per atom in nine of ten, but about one magnetic run in fifty ended in another state."}, "notes": ["The moments are spins alone, and a site's is that within a sphere whose radius is about 0.4 of its atom's shortest bond.", "A label such as O1 counts that element's sites, in the structure's order.", "In our tests on oxides, the gap in r²SCAN with a U missed measured ones by 0.5 eV on average, and was about as often too wide as too narrow."], "caution": "Some of these results are doubtful; see the notes after them.", "values": {"magnetic_order": "antiferromagnetic", "kind_of_order_is_decided_in_this_method": false, "net_moment_μB_per_formula_unit": 0.0, "site_moments_μB": {"Co": [3.01, -3.01], "O1": [0.17, -0.17], "O2": [0.06, -0.06], "O3": [0.07, -0.07]}, "list_of_orders": [{"order": "the ground state's order (spins opposed in half of the Co–Co pairs at 4.87 Å, none at 5.10 Å and half at 6.66 Å)", "energy_meV_per_magnetic_atom": -4.9}, {"order": "spins opposed in half of the Co–Co pairs at 4.87 Å, half at 5.10 Å and all at 6.66 Å", "energy_meV_per_magnetic_atom": -3.4}, {"order": "spins opposed in all of the Co–Co pairs at 4.87 Å, all at 5.10 Å and none at 6.66 Å", "energy_meV_per_magnetic_atom": -3.2}, {"order": "spins opposed in half of the Co–Co pairs at 4.87 Å, half at 5.10 Å and none at 6.66 Å", "energy_meV_per_magnetic_atom": -2.7}, {"order": "parallel spins", "energy_meV_per_magnetic_atom": 0}]}, "structure": {"cell": {"a": 9.642, "b": 9.2, "c": 5.286, "beta": 100.14}, "sites": [["Co", "4e", 0, 0.2225, 0.25], ["In", "4e", 0, 0.5932, 0.25], ["Ga", "8f", 0.1867, 0.0895, 0.7958], ["O", "8f", 0.1072, 0.2377, 0.5863], ["O", "8f", 0.1171, 0.4059, 0.1358], ["O", "8f", 0.1358, 0.0814, 0.1183]], "relaxed_in": "r²SCAN+U (U = 2.3 eV on Co)", "starting_structure": "a calculated one from the Alexandria database"}, "ground_state": {"method": "r²SCAN+U", "program": "dft", "energy_above_hull_meV_per_atom": 75}, "notes_on_the_results": {"notes": ["By their coarse meshes of k-points, the list's energies can be several meV off.", "Spins are opposed in half of the Co–Co pairs at 4.87 Å and in none at 5.10 Å. The spins form alternating (1 1 −1) layers, 4.4 Å apart.", "This is the lowest state found from 11 collinear starts. The list's distances and energies, per Co, are from rougher runs with fewer k-points, on the structure relaxed from parallel spins. With the full k-points, and relaxed only where that promised a gain, this state lies 4.9 meV per Co below parallel spins. Relaxing this order promised next to no gain, so its structure is the one to which the parallel start relaxed. The list leaves out further states, from −2.6 up.", "The electrons with a U may settle in several states, and this is the lowest that a search found in this cell."]}}